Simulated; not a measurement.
{"formula": "ZrPd5Sn", "space_group": "P4/mmm", "property": "Bader charges", "method": {"name": "r²SCAN, with Bader's analysis of the density", "program": "our DFT code", "known_error": "In our tests on over 100 crystals, our DFT code's and VASP's mean charges of an element differed by 0.01 e in the median, and by about 0.3 e at most, in perchlorates, where our DFT code's match a calculation with all the electrons."}, "notes": ["A Bader charge is not an oxidation state: in a salt it's usually smaller, and in an alloy it also counts how the atoms share the space.", "Our own script averages the atoms' charges, and gives any maximum of the density on a bond between two like atoms of a non-metal or metalloid to those atoms.", "Electrons between the atoms, as in an electride, count as an atom's unless the density has a maximum there.", "The values leave out spin–orbit coupling."], "values": {"mean_charges_e": {"Zr": 1.83, "Pd": -0.5, "Sn": 0.67}, "mean_basin_volumes_Å3": {"Zr": 12.4, "Pd": 18.2, "Sn": 18.0}}, "structure": {"cell": {"a": 4.049, "c": 7.403}, "sites": [["Zr", "1a", 0, 0, 0], ["Pd", "1c", 0.5, 0.5, 0], ["Pd", "4i", 0, 0.5, 0.2623], ["Sn", "1d", 0.5, 0.5, 0.5]], "relaxed_in": "r²SCAN", "starting_structure": "a calculated one from the Alexandria database"}, "ground_state": {"method": "r²SCAN", "program": "our DFT code", "energy_above_hull_meV_per_atom": 30, "magnetic_order": "none"}, "run_times": {"this_property": ["Our DFT code, r²SCAN single point with Bader charges (7 atoms, 720 k-points): 16 s on 4 vCPUs (AMD EPYC)."]}}